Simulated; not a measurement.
{"title": "A matched pair for the selective deposition of Mo: MoF₆, with aniline as the inhibitor, on W(110) and on Si₃N₄", "precursor": "MoF₆ [molybdenum hexafluoride]", "inhibitor": "aniline", "co-reactant": "H₂ [hydrogen]", "series": ["Selective deposition: each precursor, after aniline, on two surfaces. The first is bare W(110), and the second is amorphous Si₃N₄ with 4.3 NH₂ and 4.3 NH per nm²", "Selective deposition: MoF₆ [molybdenum hexafluoride], after each inhibitor, on two surfaces. The first is bare W(110), and the second is amorphous Si₃N₄ with 4.3 NH₂ and 4.3 NH per nm²"], "method": "Plane-wave PAW DFT, on periodic slabs. Learned potentials quenched any glass and proposed the poses and paths, and r²SCAN+rVV10 refined the lowest, so it gives the structures, bond lengths and charges. The other functionals' energies are single points on those structures, with hybrids only where the slab has a gap. A lower pose or path may exist, and only a few sorts of first reaction were searched. On a layer those were up to three sorts at what is left of the surface, and one attack on the inhibitor.", "known_errors": "Such calculations failed our test of whether they predict a measured selectivity. A kinetic rule, which we fixed beforehand, turned their energies into a call of growth on one surface, on the other, or with no selectivity. It was right for 22 of 50 published cases (44%), where always saying “no selectivity” is right for 25. Of the 25 selective cases it got 6 and had 3 backwards, and it called 9 of the other 25 selective. Where all the functionals agreed it was right for 19 of 38. On 24 further cases it got 11, as does that same guess. This tests the slabs, the energies and that rule together, and says nothing of any one energy's accuracy. The simpler comparisons of rates that are given here weren't tested themselves, and neither they nor the methods' agreement should be read as a forecast of whether or where a film grows. Each surface is one small, ideal patch, which is taken to stay as it is. A rate is that of the most reactive site that was found, however scarce, so a face with few such sites can seem as reactive as one with many. Steps, grain boundaries, dirt, later reactions, the precursor's decomposition in the gas and the growth of nuclei are left out, so a ratio of first steps' rates isn't a film's selectivity. This method's transition states missed our check against measurements: r²SCAN+rVV10 put 18 of 19, mostly of small molecules on silicon and metals, lower against the gas than experiments do, and was off by 0.38 eV on average (76% of their mean size, or 3.7 decades in a rate at 250 °C), and rev-vdW-DF2 by 0.30 eV (59%). A second check judged r²SCAN+rVV10's mean errors by pass marks that we fixed beforehand. Its measurements are mostly of small molecules, and its desorptions mostly of weakly bound ones, near 200 K. The 55 free-energy barriers to desorption from metals were 22% off, mostly too high, which passes, but is no better than guessing one value for all (rev-vdW-DF2 was 30% off, mostly too low, and misses). Without Au and Ag r²SCAN+rVV10's error is 32%, which would miss. The 31 on bare oxides and graphite were 18% off, which passes (rev-vdW-DF2 was 29% off, and misses). The 20 prefactors of desorption were 1.5 decades off, mostly too high, which only just passes, but is no better than guessing one value for all. The 16 free-energy barriers to a first reaction on metals were 26% off, mostly too low, which misses (rev-vdW-DF2 was 26% off, mostly too low, and misses). The 14 free-energy barriers to a layer's decomposition on metals were 51% off, mostly too high, which misses, and is no better than guessing one value for all (rev-vdW-DF2 was 50% off, and misses). The worst was four times too high, in a perfect layer that left its fragments no free site, and 3 more layers gave no value. The 10 chances that a precursor reacts at a collision were 4.2 decades off, too high in 8, which misses, and is no better than guessing one value for all (rev-vdW-DF2 was 4.0 decades off, too high in 8, and misses). About half of those references are our estimates from the dose that saturates a face, whereas the calculation is for its best site. The 12 chances that H₂ or CH₄ reacts at a collision with a metal were 1.6 decades off, too high in 12, which passes (rev-vdW-DF2 was 1.0 decades off, too high in 10, and passes). The 43 full layers' densities were 27% off, which misses. On metals the outcome was right for 42 of 43 molecules that react on heating, and 18 of 27 that leave whole, which misses. Another 5 of its slowest cases hadn't ended. No rate was checked for a precursor of Mo, Ru or Hf, on a native oxide, or for any precursor on a layer. The Si₃N₄ slab isn't in its lowest form. The values here count from the slab as it was prepared, unless they say otherwise.", "definitions": "Energies are electronic ones, in eV, with no zero-point term. A binding energy, a top and a reaction energy count from the surface and the molecule apart, and are negative where they lie lower. A reaction's top is its highest saddle, or what stands in for one, and its products may lie higher still. Its barrier is that top above the whole molecule's bound state, as it's given. No barrier was searched between that state and the gas or a path's start, so the desorption barrier is taken as the binding's size. A reaction's values are those of the site where its path was followed, and its product may lie lower at another. A table of the fastest reaction's rates takes each method's own fastest at each temperature. But on a layer each reaction's way in from the gas was followed too, and gives the top where it's the harder step. A layer's loss counts from the intact layer, with any co-reactant apart. It's that of one of the better-held molecules, so a weaker one may go sooner, and the last ones later. A method that has no value for it is given r²SCAN+rVV10's in the fates. Those and the uptakes are a freshly dosed layer's, before any co-reactant. A star marks what is bound to the surface, and ·H a molecule or ligand that has taken up a hydrogen.", "rates": {"about": "Rates are by transition-state theory, from each named method's energies on r²SCAN+rVV10's structures, with a value for each temperature. The spread is the range of the methods' logarithms. rev-vdW-DF2 and optB88-vdW are close kin, so their agreement shows little. Gases are ideal, with their translation, rigid rotation, symmetry number and spin. Calculated vibrations are r²SCAN+rVV10's harmonic ones, of the whole molecule and of the surface's light atoms that it engages. A small imaginary one counts as real, and any under 50 cm⁻¹ is raised to that. Estimated vibrations come from a rule of ours, which turns a gas's rigid motions into soft vibrations and is fitted to calculated ones, so their prefactors are only typical ones. On 919 calculated states, most of them outside that fit, it misses the free energy's thermal part by 12% on average (about 13-fold in a rate at 280 °C), and by far more with bulky ligands, so it's shifted to match a like calculated state where there is one. Every site is taken to cover 0.2 nm², to match the calculated one, to ignore its neighbours and to trap each molecule that strikes it while it's empty. Desorption follows from that by detailed balance. “At once” marks a constant over kT/h, about 10¹³ s⁻¹, where this theory fails and no spread is given. A reaction's rate is how fast an unreacted site is converted for good, if that were its only reaction. A product can fall back until its by-product leaves, or until a further step uses it up, which is assumed to take a second. Only the time that a site spends unreacted is counted, so a rate can exceed that step's. A layer's group that leaves as a molecule counts as lost only once it's in the gas. An H atom that splits off an arriving molecule on a metal is assumed not to return. The rate includes the wait for a molecule, so it can't exceed the collisions, and methods that all reach that limit may still differ on the barrier. Tunnelling, other conformers and a weakly bound molecule's free gliding are left out, so the spread isn't the whole error. These are single steps on an ideal face, and not rates of growth.", "celsius": [250, 400, 550], "pressures_Pa": {"precursor": 10, "inhibitor": 100, "co-reactant": 100}}, "surfaces": {"W(110)": {"is": "bare W(110)", "work_function_eV": {"r²SCAN+rVV10": 4.99}}, "Si₃N₄": {"is": "amorphous Si₃N₄ with 4.3 NH₂ and 4.3 NH per nm²", "note": "This is one patch of 1.2 nm² of one glass, whose sites differ from each other and from other patches'. Its top has tetrahedra that share an edge, which may be unusually reactive.", "slab's_band_edges_from_the_vacuum_eV": {"r²SCAN+rVV10": {"highest_filled": -4.53, "lowest_empty": -0.76}, "HSE06-D3(BJ)": {"highest_filled": -5.15, "lowest_empty": -0.75}}}}, "precursor_on_the_clean_surfaces": {"W(110)": {"cell": "1.13 nm², 64 atoms before the gas, 3×3 k-points and 570 eV", "whole_molecule": {"held_by": "4 bonds between its F and the face's W and 2 bonds between its Mo and the face's W", "shortest_distances_Å": {"its F to the face's W": 2.05, "its Mo to the face's W": 3.19}, "its_most_stretched_bond": "Mo–F, by 15%", "bader_charge_of_the_bound_molecule_e": -1.7, "binding_energy_eV": {"r²SCAN+rVV10": -3.48, "rev-vdW-DF2": -2.59, "optB88-vdW": -2.76, "spread": "0.89 eV (26%)"}, "vibrations": "calculated", "desorption": {"log10_prefactor_per_second_at_400_C": 16.0, "log10_rate_constant_per_second": {"r²SCAN+rVV10": [-16.4, -9.1, -4.5], "rev-vdW-DF2": [-7.8, -2.4, 0.9], "optB88-vdW": [-9.4, -3.7, -0.1], "spread": [8.6, 6.7, 5.4]}}}, "fastest_reaction_by_r²SCAN+rVV10_at_400_C": {"equation": "MoF₆ → MoF₄* + F* + F*, in which further bonds part too", "doubts": ["Some of these results are doubtful; see the notes after them."], "sort": "scission of its Mo–F bond", "lengths_at_its_top_Å": {"Mo–F, parting": 2.26}, "bader_charge_of_the_gas's_atoms_at_its_end_e": -3.01, "reaction_energy_eV": {"r²SCAN+rVV10": -5.88, "rev-vdW-DF2": -4.99, "optB88-vdW": -5.07, "spread": "0.89 eV (15%)"}, "vibrations": "calculated and estimated", "log10_prefactor_per_second_at_400_C": 12.7, "notes_on_the_results": {"doubts": ["One of its bonds parts where no saddle was located, so its saddle is that of another stage.", "Its saddle is very loose, or another motion's.", "Bonds other than its own changed too, and the energies include that.", "Its reaction energy is that of a lower form of the product, to which no way was calculated."]}}, "other_reactions": [{"equation": "MoF₆ → MoF₄* + F* + F*", "doubts": ["Some of these results are doubtful; see the notes after them."], "r²SCAN+rVV10": {"reaction_energy_eV": -5.97}, "notes_on_the_results": {"doubts": ["No path was found.", "Its reaction energy is that of a lower form of the product, to which no way was calculated."]}}]}, "Si₃N₄": {"cell": "1.16 nm², 105 atoms before the gas, 1×1 k-points and 570 eV", "whole_molecule": {"held_by": "1 bond between its Mo and the face's N and 4 hydrogen bonds between its F and the face's H", "shortest_distances_Å": {"its Mo to the face's N": 2.32, "its F to the face's H": 2.12}, "bader_charge_of_the_bound_molecule_e": -0.38, "binding_energy_eV": {"r²SCAN+rVV10": -1.23, "rev-vdW-DF2": -0.95, "optB88-vdW": -1.14, "HSE06-D3(BJ)": -1.15, "spread": "0.28 eV (23%)"}, "vibrations": "calculated", "desorption": {"log10_prefactor_per_second_at_400_C": 17.3, "log10_rate_constant_per_second": {"r²SCAN+rVV10": [7.0, 9.3, 10.8], "rev-vdW-DF2": [9.7, 11.4, 12.5], "optB88-vdW": [7.9, 10.0, 11.3], "HSE06-D3(BJ)": [7.8, 9.9, 11.3], "spread": [2.7, 2.1, 1.7]}}}, "fastest_reaction_by_r²SCAN+rVV10_at_400_C": {"equation": "N–H* + MoF₆ → N–MoF₅* + HF", "doubts": ["Some of these results are doubtful; see the notes after them."], "sort": "exchange of its F with the face's N–H", "lengths_at_its_top_Å": {"N–H, parting": 1.43, "Mo–F, parting": 1.9, "Mo–N, forming": 2.2}, "reaction_energy_with_the_by_product_in_the_gas_eV": {"r²SCAN+rVV10": -0.37, "rev-vdW-DF2": -0.33, "optB88-vdW": -0.47, "HSE06-D3(BJ)": -0.64, "spread": "0.31 eV (84%)"}, "desorption_barrier_of_the_by_product_eV": {"r²SCAN+rVV10": 0.44, "rev-vdW-DF2": 0.39, "optB88-vdW": 0.44, "HSE06-D3(BJ)": 0.35, "spread": "0.09 eV (20%)"}, "vibrations": "calculated", "log10_prefactor_per_second_at_400_C": 12.1, "notes_on_the_results": {"doubts": ["Another proposed path, which might be lower, came to nothing in DFT."]}}, "other_reactions": [{"equation": "MoF₆ → MoF₅* + F*, opening one of the face's Si–N bonds", "r²SCAN+rVV10": {"reaction_energy_eV": -1.85}, "notes_on_the_results": {"doubts": ["At 400 °C its product mostly falls back."]}}]}}, "inhibitor_on_the_clean_surfaces": {"W(110)": {"cell": "1.13 nm², 64 atoms before the gas, 3×3 k-points and 510 eV", "whole_molecule": {"held_by": "10 bonds between its C and the face's W and 1 bond between its N and the face's W", "shortest_distances_Å": {"its C to the face's W": 2.19, "its N to the face's W": 2.28}, "its_most_stretched_bond": "C–C, by 6%", "bader_charge_of_the_bound_molecule_e": -1.12, "binding_energy_eV": {"r²SCAN+rVV10": -3.68, "rev-vdW-DF2": -3.2, "optB88-vdW": -2.91, "spread": "0.77 eV (21%)"}, "vibrations": "calculated", "desorption": {"log10_prefactor_per_second_at_400_C": 19.1, "log10_rate_constant_per_second": {"r²SCAN+rVV10": [-16.1, -8.2, -3.3], "rev-vdW-DF2": [-11.5, -4.6, -0.3], "optB88-vdW": [-8.7, -2.4, 1.5], "spread": [7.4, 5.8, 4.8]}}}, "fastest_reaction_by_r²SCAN+rVV10_at_400_C": {"equation": "aniline → NHPh* + H*, by N–H scission", "doubts": ["Some of these results are doubtful; see the notes after them."], "sort": "scission of its N–H bond", "lengths_at_its_top_Å": {"N–H, parting": 1.38}, "bader_charge_of_the_gas's_atoms_at_its_end_e": -1.82, "vibrations": "calculated", "log10_prefactor_per_second_at_400_C": 13.6, "notes_on_the_results": {"doubts": ["By r²SCAN+rVV10 at 400 °C its H could return within a second, so its rate holds only if that H is carried off.", "Its reaction energy is that of a lower form of the product, to which no way was calculated."]}}, "other_reactions": [{"equation": "aniline → C₆H₆N* + H*, by C–H scission"}]}, "Si₃N₄": {"cell": "1.16 nm², 105 atoms before the gas, 1×1 k-points and 510 eV", "whole_molecule": {"held_by": "1 hydrogen bond between its H and the face's N", "shortest_distances_Å": {"its H to the face's N": 2.11}, "bader_charge_of_the_bound_molecule_e": -0.02, "binding_energy_eV": {"r²SCAN+rVV10": -0.89, "rev-vdW-DF2": -0.82, "optB88-vdW": -0.97, "HSE06-D3(BJ)": -0.98, "ωB97M-V": -0.91, "spread": "0.16 eV (18%)"}, "vibrations": "calculated", "desorption": {"log10_prefactor_per_second_at_400_C": 16.9, "log10_rate_constant_per_second": {"r²SCAN+rVV10": [9.6, 11.3, 12.3], "rev-vdW-DF2": [10.3, 11.8, 12.7], "optB88-vdW": [8.8, 10.6, 11.7], "HSE06-D3(BJ)": [8.8, 10.6, 11.7], "ωB97M-V": [9.4, 11.1, 12.2], "spread": [1.5, 1.2, 1.0]}}}, "fastest_reaction_by_r²SCAN+rVV10_at_400_C": {"equation": "NH₂* + aniline → NHPh* + NH₃", "sort": "condensation of its N–H with the face's N–H group", "lengths_at_its_top_Å": {"N–H, parting": 1.7, "H–N, forming": 1.06, "Si–N, forming": 2.51}, "reaction_energy_with_the_by_product_in_the_gas_eV": {"r²SCAN+rVV10": -0.27, "rev-vdW-DF2": -0.25, "optB88-vdW": -0.33, "HSE06-D3(BJ)": -0.35, "ωB97M-V": -0.32, "spread": "0.10 eV (37%)"}, "desorption_barrier_of_the_by_product_eV": {"r²SCAN+rVV10": 0.51, "rev-vdW-DF2": 0.48, "optB88-vdW": 0.54, "HSE06-D3(BJ)": 0.51, "ωB97M-V": 0.5, "spread": "0.06 eV (12%)"}, "vibrations": "calculated and estimated", "log10_prefactor_per_second_at_400_C": 11.5}, "other_reactions": [{"equation": "aniline → NHPh* + H*, by N–H scission, opening one of the face's Si–N bonds", "notes_on_the_results": {"doubts": ["At 400 °C its product mostly falls back."]}}]}}, "inhibitor_layers": {"W(110)": {"form": "a layer of C₆H₆N from aniline, held by N–W and C–W bonds (aniline → C₆H₆N* + ½ H₂)", "molecules_in_the_cell": 4, "molecules_per_nm2": 2.7, "height_Å": 3.5, "bonds_to_the_face": {"N–W": {"for_each_molecule": 2.0, "mean_Å": 2.21}, "C–W": {"for_each_molecule": 6.0, "mean_Å": 2.4}}, "share_of_the_face_hidden_from_above": 0.9, "widest_opening_from_above_Å": 1.9, "widest_opening_with_one_missing_Å": 4.2, "energy_of_adding_the_first_eV": {"r²SCAN+rVV10": -3.16, "rev-vdW-DF2": -2.84, "optB88-vdW": -2.62, "spread": "0.54 eV (17%)"}, "loss_by_H₂": {"equation": "C₆H₆N* + H₂ → aniline + H*", "doubts": ["Some of these results are doubtful; see the notes after them."], "note": "In r²SCAN+rVV10 its top is crossed far faster than this, and the rate is set by the escape of what leaves.", "reaction_energy_with_the_by_product_in_the_gas_eV": {"rev-vdW-DF2": 1.9, "optB88-vdW": 1.74}, "vibrations": "calculated", "notes_on_the_results": {"doubts": ["The layer is crowded, in that its weakest molecule gains 1.6 eV less than a lone one in r²SCAN+rVV10. Any one molecule's loss can relieve that, so a fast loss may only thin the layer."]}}}, "Si₃N₄": {"no_layer": "No layer was built, since by r²SCAN+rVV10 the whole molecule leaves within a second even at 100 °C, and no reaction that was found would leave a lasting product within an hour at 1 kPa and up to 400 °C."}}, "precursor_on_a_full_layer": {"W(110)": {"cell": "1.48 nm², with 136 atoms in the slab and its layer, 2×2 k-points and a cutoff of 570 eV", "not_searched": ["The clean face's reaction MoF₆ → MoF₄* + F* + F* wasn't searched here."], "whole_molecule": {"held_by": "bonding of its F to the face's W and hydrogen bonding of its F to an inhibitor's H", "shortest_distances_Å": {"its F to an inhibitor's H": 2.01, "its F to the face's W": 2.3}, "height_of_its_Mo_above_the_undisturbed_layer's_highest_heavy_atom_Å": -0.6, "bader_charge_of_the_bound_molecule_e": -1.47, "binding_energy_eV": {"r²SCAN+rVV10": -2.54, "rev-vdW-DF2": -1.82, "optB88-vdW": -2.14, "spread": "0.72 eV (28%)"}, "vibrations": "estimated", "desorption": {"log10_prefactor_per_second_at_400_C": 16.6, "log10_rate_constant_per_second": {"r²SCAN+rVV10": [-6.8, -1.6, 1.7], "rev-vdW-DF2": [0.0, 3.7, 6.1], "optB88-vdW": [-3.0, 1.4, 4.1], "spread": [6.8, 5.3, 4.4]}}}, "other_reactions": [{"equation": "[C₆H₆N]* + MoF₆ → F* + [C₆H₆N]MoF₅*, where the inhibitor's group is in square brackets", "doubts": ["Some of these results are doubtful; see the notes after them."], "r²SCAN+rVV10": {"reaction_energy_eV": -2.11}, "notes_on_the_results": {"doubts": ["At 400 °C its product mostly falls back.", "Its saddle wasn't followed down to the reactants and the products."]}}, {"equation": "MoF₆ → its products* (Mo–F parted)", "doubts": ["Some of these results are doubtful; see the notes after them."], "r²SCAN+rVV10": {"reaction_energy_eV": -2.05}, "notes_on_the_results": {"doubts": ["No barrier was found.", "At 400 °C its product mostly falls back.", "That nothing hinders its way from the gas is the learned potential's finding alone."]}}]}}, "precursor_on_a_layer_with_one_molecule_missing": {"W(110)": {"cell": "1.48 nm², with 123 atoms in the slab and its layer, 2×2 k-points and a cutoff of 570 eV", "not_searched": ["No further reaction was searched, since in the learned potential the precursor reacts freely with the face itself."], "whole_molecule": {"held_by": "bonding of its F to the face's W, bonding of its Mo to the face's W and hydrogen bonding of its F to an inhibitor's H", "shortest_distances_Å": {"its F to the face's W": 2.03}, "height_of_its_Mo_above_the_undisturbed_layer's_highest_heavy_atom_Å": 0.3, "bader_charge_of_the_bound_molecule_e": -2.03, "binding_energy_eV": {"r²SCAN+rVV10": -4.85, "rev-vdW-DF2": -4.02, "optB88-vdW": -4.27, "spread": "0.83 eV (17%)"}, "vibrations": "estimated", "desorption": {"log10_prefactor_per_second_at_400_C": 16.6, "log10_rate_constant_per_second": {"r²SCAN+rVV10": [-29.1, -18.9, -12.5], "rev-vdW-DF2": [-21.1, -12.7, -7.4], "optB88-vdW": [-23.5, -14.6, -8.9], "spread": [8.0, 6.2, 5.1]}}}, "fastest_reaction_by_r²SCAN+rVV10_at_400_C": {"equation": "MoF₆ → MoF₅* + F*", "doubts": ["Some of these results are doubtful; see the notes after them."], "sort": "scission of its Mo–F bond", "lengths_at_its_top_Å": {"Mo–F, parting": 2.59}, "reaction_energy_eV": {"r²SCAN+rVV10": -4.87, "rev-vdW-DF2": -4.15, "optB88-vdW": -4.35, "spread": "0.72 eV (15%)"}, "vibrations": "estimated", "log10_prefactor_per_second_at_400_C": 13.2, "notes_on_the_results": {"doubts": ["By r²SCAN+rVV10 at 400 °C its product mostly falls back, so its rate rests on the assumed further step, and would be higher if that is quicker, as when its parts move apart on the metal or one of them desorbs.", "Its saddle wasn't followed down to the reactants and the products."]}}, "other_reactions": [{"equation": "MoF₆ → its products* (Mo–F parted)", "doubts": ["Some of these results are doubtful; see the notes after them."], "r²SCAN+rVV10": {"reaction_energy_eV": -2.14}, "notes_on_the_results": {"doubts": ["No barrier was found.", "At 400 °C its product mostly falls back.", "That nothing hinders its way from the gas is the learned potential's finding alone."]}}]}}, "comparison": {"about": "These are calculated steps on ideal slabs, and no forecast of whether or where a film grows, even where the methods agree. A rule that we built on such steps called 22 of 50 published cases of selective deposition rightly (44%), where always saying “no selectivity” gets 25. What follows comes from the same states as the rates above. The precursor's uptake is how often an empty site gains it for at least a second. Where the bound molecule stays that long, every collision is assumed to count, less any that a calculated saddle before that state turns back. Otherwise it's the collisions times the chance of its likeliest reaction that leaves its central atom there. It has a range where a product can fall back or carry that atom off, or where the whole molecule, if it ignored its neighbours, would fill most sites but leaves within a second, as the further step that uses that state up takes a second or no time. Where r²SCAN+rVV10 has a by-product leave within that second, its calculated exit is the further step, and gives no range. By our own criterion the inhibitor stays where a lone molecule takes the layer's form within 100 s at 100 Pa, and then can't return to the gas within a second. A form that loses an H to a metal, or an acidic one to a bare metallic nitride's N or a metal's adsorbed O (whose hop to the metal is assumed), stays instead unless it's over 0.2 eV uphill in free energy, with that H adsorbed or gone as H₂ at 0.1 Pa, and always where we lack the H's energy. The layer is then taken to be complete, unless heat removes one of its molecules, or takes one over the top of a scission on a metal (other than a β hydrogen's), within a second, which may only thin it, and the precursor then has no rate. Nor has it where a form that wouldn't last crosses such a top, or loses one of two fragments other than H, sooner than it returns to the gas. Otherwise, where no form stays the surface is taken to be clean, though a few molecules may still break there, and where only another form does, whose layer wasn't calculated, the precursor has no rate. A layer is full by our own cut-off on what a further molecule gains, and a missing molecule's site is as it was before the inhibitor came. Further bonds, cross-links and reactions of a molecule's leftover ligands are left out, and only a few sorts of loss were searched. A form that has given off a by-product is assumed not to return, though on a hydroxylated oxide it might, by taking a neighbouring OH's proton.", "the_inhibitor's_fate": {"W(110)": {"note": "These leave out its decomposition, which has no calculated rate.", "r²SCAN+rVV10": ["stays unless it decomposes", "stays unless it decomposes", "stays unless it decomposes"], "rev-vdW-DF2": ["stays unless it decomposes", "stays unless it decomposes", "stays unless it decomposes"], "optB88-vdW": ["stays unless it decomposes", "stays unless it decomposes", "stays unless it decomposes"]}, "Si₃N₄": {"r²SCAN+rVV10": ["reacts too slowly to stay", "reacts too slowly to stay", "reacts too slowly to stay"], "rev-vdW-DF2": ["reacts too slowly to stay", "reacts too slowly to stay", "reacts too slowly to stay"], "optB88-vdW": ["reacts too slowly to stay", "reacts too slowly to stay", "reacts too slowly to stay"], "HSE06-D3(BJ)": ["reacts too slowly to stay", "reacts too slowly to stay", "reacts too slowly to stay"], "ωB97M-V": ["reacts too slowly to stay", "reacts too slowly to stay", "reacts too slowly to stay"]}}, "log10_of_the_precursor's_uptake_on_W(110)_over_that_on_Si₃N₄": {"without the inhibitor": {"r²SCAN+rVV10": [0.2, 1.0, 1.7], "rev-vdW-DF2": [2.2, 2.9, 3.3], "optB88-vdW": [0.5, 1.8, "1.4 to 2.4"], "spread": [2.0, 1.9, 1.9]}}, "at_400_C": {"the inhibitor": "By r²SCAN+rVV10, on W(110) the inhibitor stays unless it decomposes, and on Si₃N₄ it reacts too slowly to stay. On W(110) no rate is given for the layer's loss by heat.", "without the inhibitor": "By r²SCAN+rVV10, on W(110) the precursor binds by 3.5 eV and stays, and is assumed to be taken up at every collision, which is an upper limit, as any barrier on its way in is left out. On Si₃N₄ the precursor is taken up by reacting (N–H* + MoF₆ → N–MoF₅* + HF), at about 10^3 s⁻¹. Its calculated uptake is at least tenfold faster on W(110) by all 3 methods. It's over 1 s⁻¹ on both by all 3 methods."}}, "run_times": {"about": "Measured hours of all the calculations that this pair draws on, most of which other records share. A card is a GPU.", "programs": ["dft", "dft", "PET-MAD-S 1.6.0", "simple-dftd3 1.7"], "r²SCAN+rVV10": {"core_hours": 2039.59}, "rev-vdW-DF2": {"core_hours": 123.48}, "optB88-vdW": {"core_hours": 184.24}, "HSE06-D3(BJ)": {"core_hours": 0.98, "card_hours": 0.1}, "ωB97M-V": {"core_hours": 0.26, "card_hours": 0.08}, "searches, and other runs": {"core_hours": 387.65, "card_hours": 0.23}}}